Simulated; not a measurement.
{"formula": "Rb2AgNbSe4", "space_group": "Fddd", "property": "effective masses", "method": {"name": "r²SCAN+rVV10 without spin–orbit coupling or phonons, as the bare bands' conductivity masses, averaged over each edge's carriers at 300 K", "program": "The DFT code and BoltzTraP2 26.3.1", "known_error": "In our tests against HSE06 with spin–orbit coupling, r²SCAN's mean masses were 8% off for the electrons of 12 semiconductors and 13% off for the holes of nine, which were mostly too light."}, "notes": ["A carrier's mass is the harmonic mean over directions.", "The distance to the next band is the least at one k-point, among the states within 0.1 eV of the edge.", "Coordinates of k are in the reciprocal axes of the conventional cell.", "The remaining notes are on the crystal's structure and ground state.", "r²SCAN+rVV10 puts Cu's and Ag's filled d levels too high, so such a compound's gap is typically 0.6 to 1.1 eV too narrow, and can close."], "values": {"electron_mass_mₑ": 2.8, "electron_masses_by_direction_mₑ": {"along a": 1.9, "along b": 2.5, "along c": 8.6}, "electron_density_of_states_mass_mₑ": 4.8, "effective_density_of_conduction_states_at_300_K_per_cm3": 2.7e+20, "conduction_bottom_at": "near k = (0, 0, 0.67)", "distance_to_the_next_conduction_band_eV": 0.0, "hole_mass_mₑ": 1.4, "hole_masses_by_direction_mₑ": {"along a": 0.76, "along b": 1.8, "along c": 4.0}, "hole_density_of_states_mass_mₑ": 2.6, "effective_density_of_valence_states_at_300_K_per_cm3": 1e+20, "valence_top_at": "near k = (0.49, 0, 0)", "distance_to_the_next_valence_band_eV": 0.0}, "structure": {"origin_choice": 2, "cell": {"a": 6.072, "b": 13.82, "c": 24.089}, "sites": [["Rb", "16g", 0.125, 0.125, 0.4435], ["Ag", "8a", 0.125, 0.125, 0.125], ["Nb", "8b", 0.125, 0.125, 0.625], ["Se", "32h", 0.0959, 0.2712, 0.9338]], "relaxed_in": "r²SCAN+rVV10", "starting_structure": "a measured one from the Crystallography Open Database"}, "ground_state": {"method": "r²SCAN+rVV10", "program": "dft", "energy_above_hull_meV_per_atom": 0, "magnetic_order": "none"}, "run_times": {"this_property": ["r²SCAN+rVV10 single point with band energies, 5 runs (16 atoms, 20 k-points): from 14 s (bands at 37 k-points) to 48 s (bands at 320 k-points) on 16 vCPUs (AMD EPYC), summing to 3.1 min.", "r²SCAN+rVV10 single point with band energies (16 atoms, 20 k-points, bands at 1 k-point): 14 s on 4 vCPUs (AMD EPYC).", "BoltzTraP2, band interpolation and Boltzmann transport (16 atoms, 10 bands, 383 irreducible k-points): 5 s on 4 vCPUs (Intel Xeon).", "Together these used 50 vCPU-minutes."]}}